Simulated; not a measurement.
{"formula": "Ga2TeSe2", "space_group": "I4_1md", "property": "lattice thermal conductivity", "of": {"temperature_K": 300}, "method": {"name": "the phonons' Boltzmann equation with three-phonon, four-phonon and isotope scattering, and wave-like tunnelling between branches, on forces from r²SCAN+rVV10", "program": "The DFT code, phono3py 4.13 and FourPhonon 1.3, with our own scripts for the force constants", "known_error": "In our test of r²SCAN near 300 K on 44 crystals that are bonded in three dimensions, it lay typically 13% above single crystals' measured values and 50% above polycrystals', and one in ten was off by a factor of 2."}, "notes": ["The crystal is taken as perfectly ordered, and any mixing of its elements on one kind of site, as in a solid solution, would usually lower the conductivity, and greatly if their masses differ widely.", "The conductivity is a mean over directions, for the perfect lattice as it is at 0 K, whether or not that survives to this temperature.", "The force constants were fitted to the forces in 128 randomly displaced supercells, with Born charges found by perturbation theory with r²SCAN.", "The strongest bonds set the cubic forces' share, which says little of a loosely held atom.", "The carriers' medians are weighted by the heat that each mode carries, and that of the free path needn't be the product of the other two. These medians follow whichever modes still carry the heat, so more scattering can raise them.", "Branches are counted from the lowest at each wavevector.", "The phonons' mesh has 810 wavevectors, and a listed mode's share of the heat is that of all its equivalent wavevectors together. The modes nearest Γ also stand for the longer waves that the mesh misses, so their shares, and those of the lowest frequencies, depend on the mesh.", "Tunnelling between branches is in the conductivity, and is left out of the shares of the heat and of the medians.", "The grains' walls are taken to scatter every phonon. The values by axis within one grain have the bulk crystal's tunnelling.", "Wavevectors q are in the reciprocal axes of the conventional cell.", "The values leave out spin–orbit coupling.", "The remaining notes are on the crystal's structure and ground state.", "The gap in r²SCAN+rVV10 is typically 20 to 30% too narrow, by our tests.", "With spin–orbit coupling a gap in r²SCAN+rVV10 is usually too narrow, so it needn't be nearer the real one than the gap without."], "structure": {"cell": {"a": 7.279, "c": 10.672}, "sites": [["Ga", "8b", 0, 0.2252, 0], ["Te", "4a", 0, 0, 0.5994], ["Se", "8b", 0, 0.2497, 0.2256]], "relaxed_in": "r²SCAN+rVV10", "starting_structure": "a calculated one from the Materials Project"}, "values": {"conductivity_W_per_m_K": 3.1, "conductivity_by_axis_W_per_m_K": {"a": 3.1, "b": 3.1, "c": 3.0}, "isotopically_pure_conductivity_W_per_m_K": 3.1, "conductivity_in_100_nm_grains_W_per_m_K": 1.6, "conductivity_by_axis_within_one_100_nm_grain_W_per_m_K": {"a": 1.7, "b": 1.7, "c": 1.3}, "frequency_below_which_heat_is_carried_in_100_nm_grains_cm-1": {"50%": 38, "90%": 133}, "percent_of_heat_by_the_lowest_three_branches_in_100_nm_grains": 54, "lattice_thermal_diffusivity_mm2_per_s": 2.2, "isochoric_heat_capacity_MJ_per_m3_K": 1.39, "heat_carriers": {"median_free_path_nm": 110, "median_speed_km_per_s": 1.7, "median_lifetime_ps": 61, "percent_of_heat_capacity_that_carries_half_the_heat": 0.41}, "frequency_below_which_heat_is_carried_cm-1": {"50%": 23, "90%": 101}, "percent_of_heat_by_frequency_cm-1": {"0 to 20": 42, "20 to 40": 33, "40 to 60": 7, "60 to 80": 5, "80 to 100": 3, "100 to 120": 2, "120 to 140": 4, "over 140": 3}, "percent_of_heat_by_branch": {"1": 20, "2": 34, "3": 22, "4": 1, "5": 4, "6": 2, "7 to 30": 17}, "modes_that_carry_the_most_heat": [{"branch": 3, "at": "q = (1/9, 0, 0)", "equivalent_wavevectors": 4, "frequency_cm-1": 18, "speed_km_per_s": 3.3, "lifetime_ps": 160, "percent_of_heat": 6.9}, {"branch": 2, "at": "q = (1/9, 0, 1/5)", "equivalent_wavevectors": 8, "frequency_cm-1": 16, "speed_km_per_s": 2.0, "lifetime_ps": 210, "percent_of_heat": 6.6}, {"branch": 2, "at": "q = (1/9, 0, 0)", "equivalent_wavevectors": 4, "frequency_cm-1": 10, "speed_km_per_s": 2.0, "lifetime_ps": 280, "percent_of_heat": 4.6}, {"branch": 3, "at": "q = (0, 0, 1/5)", "equivalent_wavevectors": 2, "frequency_cm-1": 19, "speed_km_per_s": 3.0, "lifetime_ps": 190, "percent_of_heat": 4.3}, {"branch": 3, "at": "q = (1/9, 0, 1/5)", "equivalent_wavevectors": 8, "frequency_cm-1": 25, "speed_km_per_s": 2.6, "lifetime_ps": 61, "percent_of_heat": 3.5}, {"branch": 1, "at": "q = (1/9, 1/9, 1/5)", "equivalent_wavevectors": 8, "frequency_cm-1": 18, "speed_km_per_s": 1.8, "lifetime_ps": 140, "percent_of_heat": 3.3}, {"branch": 2, "at": "q = (1/9, 1/9, 1/5)", "equivalent_wavevectors": 8, "frequency_cm-1": 20, "speed_km_per_s": 1.9, "lifetime_ps": 120, "percent_of_heat": 2.9}, {"branch": 2, "at": "q = (1/9, 1/9, 0)", "equivalent_wavevectors": 4, "frequency_cm-1": 16, "speed_km_per_s": 2.0, "lifetime_ps": 190, "percent_of_heat": 2.8}], "heat_capacity_weighted_anharmonic_linewidth_percent_of_frequency": 1.1, "cubic_forces_at_classical_thermal_displacements_percent_of_harmonic": 19, "four_phonon_percent_of_heat_carrying_phonons_scattering": 14, "tunnelling_percent_of_conductivity": 2}, "ground_state": {"method": "r²SCAN+rVV10", "program": "dft", "energy_above_hull_meV_per_atom": 0, "magnetic_order": "none"}, "notes_on_the_results": {"notes": ["The conductivity would be 19% higher without four-phonon scattering, and unchanged in the relaxation-time approximation.", "Our own correction for the longest sound waves, which phono3py's mesh samples poorly, gives 17% of the conductivity.", "Tunnelling isn't calculated again for the mean values without four-phonon scattering, with one isotope of each element and in grains, but is held at 0.07 W/(m K).", "By the fitted force constants, the lowest optical mode at Γ is 47 cm⁻¹, moving the atoms mostly perpendicular to c, with 85% of its kinetic energy on Te; and the lowest mode of the waves that double the cell, at q = (1/2, 0, 1/2), is 29 cm⁻¹, moving the atoms mostly perpendicular to c, with 40% of its kinetic energy on Te, 32% on Se and 28% on Ga. Under 40 cm⁻¹ the fit can be off by tens of cm⁻¹, and can hide a weak instability.", "A separate calculation of its harmonic spectrum, by frozen waves, found no imaginary mode at its own wavevectors."]}, "run_times": {"this_property": ["Drawing of randomly displaced supercells: 1 s on 4 vCPUs (AMD EPYC).", "r²SCAN+rVV10 single point, 110 runs: from 20 s (30 atoms, 12 k-points) to 3.0 min (50 atoms, 12 k-points) on 4 vCPUs, summing to 93 min.", "r²SCAN+rVV10 single point, 20 runs: from 9 s (30 atoms, 12 k-points) to 36 s (50 atoms, 9 k-points) on 16 vCPUs, summing to 5.3 min.", "r²SCAN+rVV10 single point, 2 runs (50 atoms, 9 k-points): 3 s each on one H100 GPU.", "r²SCAN DFPT permittivity and Born charges with their ground state (10 atoms, 75 k-points, further k-points of its own for the field's response): 41 s on 4 vCPUs (AMD EPYC 9R45).", "phono3py and FourPhonon, phonon Boltzmann transport with three-phonon scattering and randomly sampled four-phonon processes, after a fit of force constants to given forces (10 atoms, 810 three-phonon q-points): 2.6 min on 16 vCPUs (AMD EPYC).", "Together these used 8.3 vCPU-hours and 7 s of an H100."]}}